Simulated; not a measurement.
{"formula": "K2RhH2F8", "space_group": "P2_1/c", "property": "band gap", "method": {"name": "HSE06, without phonons or spin–orbit coupling", "program": "dft", "known_error": "In our one test on a magnet of a 4d or 5d metal HSE06's gap was about 2 eV wider than the measured one, and in 44 magnetic insulators of 3d metals it missed by 0.7 eV on average."}, "notes": ["Excitations within a partly filled d shell can absorb light far below this gap.", "An atomic sphere holds only a third to three quarters of a 4d or 5d ion's spin.", "The remaining notes are on the crystal's structure and ground state.", "r²SCAN can choose the wrong magnetic order, or give one to a crystal that really has none."], "caution": "The crystal's structure or ground state is in some doubt; see the notes after the results.", "structure": {"cell": {"a": 5.293, "b": 8.042, "c": 8.538, "beta": 92.15}, "sites": [["K", "4e", 0.4232, 0.1851, 0.709], ["Rh", "2a", 0, 0, 0], ["H", "4e", 0.1405, 0.6664, 0.0545], ["F", "4e", 0.0918, 0.2336, 0.9627], ["F", "4e", 0.1766, 0.0057, 0.1977], ["F", "4e", 0.2974, 0.5685, 0.4022], ["F", "4e", 0.303, 0.6108, 0.0631]], "relaxed_in": "r²SCAN", "starting_structure": "a guess, made by putting other elements into another crystal's structure, and relaxing or resizing it with learned potentials"}, "values": {"band_gap_eV": 2.57, "gap_type": "direct", "valence_top_at": "Γ", "conduction_bottom_at": "Γ", "least_direct_gap_eV": 2.57, "sizes_of_the_largest_moments_within_atomic_spheres_μB": {"Rh": 0.6}}, "ground_state": {"method": "r²SCAN", "program": "dft", "energy_above_hull_meV_per_atom": 0, "band_gap_eV": 0.76, "magnetic_order": "ferromagnetic", "kind_of_order_is_decided_in_this_method": false}, "notes_on_the_results": {"notes": ["Both edges belong to the minority spin.", "The remaining notes are on the crystal's structure and ground state.", "The magnetic order is undecided, since the lowest states are too close to rank with confidence.", "The gap depends on the order: in r²SCAN and on the same k-points, another state, with opposed spins and no net moment, has a gap that is 0.07 eV wider.", "The ground state leaves out spin–orbit coupling, which is strong on Rh, and can change or remove the moments, and with them the order and any gap."]}, "run_times": {"this_property": ["HSE06 single point with band energies (26 atoms, 24 k-points, bands at 4 k-points, spin-polarised): 1.8 min on 16 vCPUs (Intel Xeon)."]}}